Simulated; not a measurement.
{"formula": "BaEr2ZnO5", "space_group": "Pnma", "property": "the electronic and static permittivities, Born charges and optical vibrations at Γ", "method": {"name": "the dielectric response, starting from the crystal as relaxed in HSE06", "program": "our DFT code", "run_in": "HSE06", "by_quantity": ["birefringence: HSE06, of the electrons alone, at long wavelengths; in size", "refractive index: HSE06, of the electrons alone, at long wavelengths"], "in_general": "Perturbation theory gives the electronic permittivity and, except in most magnets, the Born charges. Where it can't take the ground state's functional, another stands in. Harmonic vibrations give the ions' part. Against measurements, r²SCAN's electronic permittivity was typically 5% off (HSE06's 2%), at worst 31% high or 66% low, and the top frequency 3%. Across 120 crystals, r²SCAN's static permittivity was typically 4% off below 20, and 21% above. Our DFT code gives the electrons' response and force constants. A repeat uses VASP. Our own scripts take slopes where runs give only forces or Berry phases, impose symmetry and sum rules, find the modes, and apply Gonze and Lee's formulas.", "caveats": ["Our DFT code calculated the response to a field and the vibrations at Γ by perturbation theory in HSE06, for the relaxed crystal. The force constants come from a coarser k-mesh than usual, and are corrected by the change that r²SCAN shows between the two. The field's k-mesh was a little too coarse. So the response is corrected by two thirds of the change that r²SCAN shows from that mesh to a converged one, since HSE06's electronic permittivity changed by about that share in our tests.", "Our PAW files hold the 4f electrons of Er in the core, as those of a trivalent ion, so its 4f moments and levels are left out unless a method treats that shell by name."]}, "structure": {"cell": {"a": 12.226, "b": 5.656, "c": 7.016}, "sites": [["Ba", "4c", 0.1014, 0.25, 0.0771], ["Er", "4c", 0.2082, 0.25, 0.6197], ["Er", "4c", 0.4258, 0.25, 0.8998], ["Zn", "4c", 0.3498, 0.25, 0.3089], ["O", "4c", 0.399, 0.25, 0.5765], ["O", "8d", 0.0664, 0.501, 0.6627], ["O", "8d", 0.2249, 0.0002, 0.3593]], "relaxed_in": "HSE06", "starting_structure": "a measured one from the Crystallography Open Database"}, "values": {"electronic_permittivity": 3.98, "static_permittivity": 19.3, "refractive_index": 1.995, "birefringence": 0.015, "lowest_optical_vibration_at_Γ_in_cm⁻¹": 52, "highest_vibration_at_Γ_without_the_longitudinal_shift_in_cm⁻¹": 619, "highest_vibration_at_Γ_with_the_longitudinal_shift_in_cm⁻¹": 619}, "notes_on_the_results": {"notes": ["Our DFT code calculated the response to a field and the vibrations at Γ by perturbation theory in HSE06, for the relaxed crystal. The force constants come from a coarser k-mesh than usual, and are corrected by the change that r²SCAN shows between the two. The field's k-mesh was a little too coarse. So the response is corrected by two thirds of the change that r²SCAN shows from that mesh to a converged one, since HSE06's electronic permittivity changed by about that share in our tests. Uncorrected, its mean is 3.94.", "Electronic permittivity ε∞, with the ions held: 4.01 along a, 3.98 along b and 3.95 along c, with a mean of 3.98. Well below the gap and above the vibrations, the mean gives a refractive index of 1.995, and the birefringence is 0.015.", "Born charges in e, as means over directions, with their range over an element's sites: Ba +2.77, Er +3.65 to +3.76, Zn +2.09, O −2.48 to −2.42.", "Static permittivity, with the ions free and the cell held: 18.1 along a, 20.8 along b and 18.9 along c, with a mean of 19.3. Of the 15.3 that the ions add to the mean, 1.92 comes from the vibration at 275 cm⁻¹ (kinetic energy 77% O and 13% Er), 1.88 from that at 218 cm⁻¹ (86% O and 13% Zn) and 1.77 from that at 294 cm⁻¹ (77% O and 19% Zn). The lowest vibration that adds 0.1 or more is at 70 cm⁻¹ (71% Ba and 25% Er), and adds 0.19. The polar vibrations' mean frequency, weighted by what each adds and taken over inverse squares, is 157 cm⁻¹.", "Optical vibrations at Γ, without the longitudinal shift, run from 52 to 619 cm⁻¹, and number 105. The lowest one's kinetic energy is 53% Er, 20% Ba and 19% O, and the highest one's 99% O. With the field that a long polar wave brings, the polar vibrations reach 616 cm⁻¹ at most, so the highest frequency is still the 619 of one that isn't polar."]}, "run_times": {"this_calculation": ["Our DFT code, HSE06 DFPT Γ-point phonons with their ground state (36 atoms, 8 k-points): 46 min on 16 vCPUs (AMD EPYC).", "Our DFT code, r²SCAN DFPT Γ-point phonons with their ground state, 2 runs (36 atoms): 8.5 min (8 k-points) and 11 min (24 k-points) on 16 vCPUs.", "Our DFT code, HSE06 single point (36 atoms, 6 k-points): 1.7 min on 16 vCPUs (Intel Xeon).", "Our DFT code, HSE06 DFPT permittivity and Born charges with their ground state (36 atoms, 6 k-points): 20 min on 16 vCPUs (Intel Xeon).", "Our DFT code, r²SCAN DFPT permittivity and Born charges with their ground state, 2 runs (36 atoms): 61 s (6 k-points) and 7.3 min (24 k-points, 96-point k-mesh for the field's response in a reduced basis) on 16 vCPUs.", "Together these used 25 vCPU-hours."]}}